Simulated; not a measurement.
{"formula": "Ti2PtC", "space_group": "R-3m", "property": "orbital make-up of the electronic states", "method": {"name": "r²SCAN, with Löwdin's projections of the states", "program": "our DFT code", "known_error": "In our tests on 61 crystals, our DFT code and VASP agreed within 0.05 eV on a centre and 1 point on a share nine times in ten, but another choice of orbitals often changes a share by 10 to 60% of itself, and typically moves a centre by 0.1 eV, or by 0.3 for an early metal's d and 0.7 for a metal's p."}, "notes": ["Our DFT code projects the states on free atoms' orbitals, made orthogonal by Löwdin's method, and our own script averages over energy, so counts and shares are approximate.", "A shell's centre is the mean energy of the middle 80% of its filled states, over all its element's atoms, and its marks are the means around their 10% and 90% points. Its count includes its share of the bonds, so a formally empty shell has one too.", "Energies are from the Fermi level, and states are counted down to −12 eV, or −17 for Ti 3d and C 2p. A shell may have gaps between its marks, so its centre is a mean and needn't be a level. Weight in a distant band can pull a mark far out, and the centre too.", "Densities of states are of both spins, and are converged to about 5%, except beside narrow peaks and in dips. Those at the Fermi level are averaged over about 0.1 eV, so beside a steep edge they take in its tail.", "The rest of the states lies in shells that aren't named, such as most elements' outer s, or in no orbital, as between the atoms. Most metals' empty p shells aren't projected on, so their neighbours' counts and shares take in part of that weight.", "These states are calculated without spin–orbit coupling, which would split Pt 5d."], "structure": {"cell": {"a": 2.994, "c": 20.214}, "sites": [["Ti", "6c", 0, 0, 0.2261], ["Pt", "3a", 0, 0, 0], ["C", "3b", 0, 0, 0.5]], "relaxed_in": "r²SCAN", "starting_structure": "a calculated one from the Alexandria database"}, "values": {"filled_shells": {"Ti 3d": {"electrons_per_atom": 2.8, "centre_eV": -2.68, "lower_mark_eV": -6.6, "upper_mark_eV": -0.4}, "Pt 5d": {"electrons_per_atom": 9.0, "centre_eV": -3.72, "lower_mark_eV": -5.2, "upper_mark_eV": -1.8}, "C 2p": {"electrons_per_atom": 3.4, "centre_eV": -3.57, "lower_mark_eV": -5.3, "upper_mark_eV": -2.3}}, "states_at_the_fermi_level_per_eV_per_atom": 0.59, "mean_states_per_eV_per_atom_in_ranges_from_the_fermi_level": {"−1.5 to 0 eV": 0.54, "−0.3 to 0 eV": 0.52, "0 to 0.3 eV": 0.58, "0 to 1.5 eV": 0.62}, "shares_at_the_fermi_level_percent": {"Ti 3d": 67, "Pt 5d": 13, "C 2p": 3, "the rest": 18}, "states_at_the_fermi_level_per_eV_per_atom_of_its_element": {"Ti 3d": 0.79, "Pt 5d": 0.3, "C 2p": 0.069}}, "ground_state": {"method": "r²SCAN", "program": "our DFT code", "energy_above_hull_meV_per_atom": 90, "magnetic_order": "none"}, "notes_on_the_results": {"notes": ["Within 1.5 eV of the Fermi level the density of states, per eV and atom and averaged over about 0.1 eV, is highest (0.89) at the upper end of that range. Within 1.5 eV of the Fermi level it is lowest (0.17) at the lower end of that range."]}, "run_times": {"this_property": ["Our DFT code, r²SCAN single point with density of states (4 atoms, 14×14×14 k-mesh, 25×25×25 k-mesh for the density of states): 13 s on 16 vCPUs (AMD EPYC)."]}}